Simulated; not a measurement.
{"formula": "Sc4MgPd5", "space_group": "P4/mmm", "property": "vacancy", "of": {"defect": "Pd vacancy", "site": ["Pd", "2h", 0.5, 0.5, 0.0962], "charge": 0}, "method": {"name": "r²SCAN supercell, relaxed in a fixed cell", "program": "dft", "known_error": "In 25 pure metals the vacancy's energy was 0.3 eV from the measured one on average and up to 1.1 eV off; no alloy or metallic compound was checked, and of magnetic compounds only two oxides, whose O vacancies were 0.3 and 0.9 eV too high."}, "notes": ["It is in a supercell of 80 atoms that repeats every 9.3 Å.", "In the compound the chemical potential of Pd is at most its element's, and wherever it is lower, the vacancy costs less by as much.", "An element's sites are numbered in the order in which the structure lists them."], "structure": {"cell": {"a": 3.279, "c": 16.243}, "sites": [["Sc", "2g", 0, 0, 0.1939], ["Sc", "2g", 0, 0, 0.3978], ["Mg", "1a", 0, 0, 0], ["Pd", "1d", 0.5, 0.5, 0.5], ["Pd", "2h", 0.5, 0.5, 0.0962], ["Pd", "2h", 0.5, 0.5, 0.2954]], "relaxed_in": "r²SCAN", "starting_structure": "a calculated one from the Alexandria database"}, "values": {"formation_energy_with_its_atom_put_in_its_element_eV": 1.91, "the_same_with_no_atom_moved_eV": 1.96, "element_as": "fcc Pd (space group Fm-3m, ferromagnetic in r²SCAN, unlike the real metal; the moments lower that metal by about 10 meV per Pd atom)", "change_of_net_moment_muB": 0.0}, "ground_state": {"method": "r²SCAN", "program": "dft", "energy_above_hull_meV_per_atom": 0, "magnetic_order": "none"}, "notes_on_the_results": {"notes": ["Of the sites that DFT relaxed, the cheapest is Pd2.", "Relaxing moves the nearest atoms: 4 Mg by 0.05 Å inwards; 4 Sc by 0.01 Å inwards; 6 Pd by 0.04 Å outwards on average.", "A learned potential (PET-OMat) gave DFT its first guesses, and found no other low minimum by pushing the atoms around this vacancy. Also relaxed: Pd3, 0.17 eV higher (its largest move is Pd's 0.08 Å); Pd1, 0.16 eV higher (its largest move is Pd's 0.04 Å). Part of that comparison is only on the relaxation's coarser k-points."]}, "run_times": {"this_property": ["The learned potential PET-OMat, relaxations of a supercell with a vacancy (79 atoms, 3 defect positions): 39 s on 16 vCPUs (Intel Xeon).", "r²SCAN relaxation in a fixed cell, 4 runs (18 k-points, 4 steps): from 42 s (79 atoms) to 66 s (80 atoms) on 16 vCPUs (AMD EPYC), summing to 3.9 min.", "r²SCAN single point, 11 runs (79 atoms): from 36 s (18 k-points) to 3.0 min (100 k-points) on 16 vCPUs (AMD EPYC), summing to 18 min.", "r²SCAN single point, 2 runs (10 atoms): 21 s (144 k-points) and 23 s (800 k-points) on 4 vCPUs.", "Together these used 6.0 vCPU-hours.", "Its runs, timed or not, include those on the perfect crystal, but not any shared ones behind its element's energy."]}}